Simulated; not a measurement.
{"formula": "BaZn3(CO3)4", "space_group": "R32", "property": "large polarons", "method": {"name": "r²SCAN, by Fröhlich's model and Feynman's solution of it, from the band masses, the Born charges and the vibrations at Γ", "program": "dft", "known_error": "In our tests on six simple semiconductors and halides, the electrons' coupling lay within 20% of the value that follows from measurements in five (listed by Devreese, arXiv:cond-mat/0004497) and was half of it in CuCl (whose measured phonon we took from memory), and holes, edges of d or f bands and compounds of Pb, Bi or Po weren't tested."}, "notes": ["The remaining notes are on the crystal's structure and ground state.", "The gap in r²SCAN is typically 20 to 30% too narrow, by our tests."], "caution": "Some of these results are doubtful; see the notes after them.", "structure": {"cell": {"a": 9.662, "c": 8.147}, "sites": [["Ba", "3a", 0, 0, 0], ["Zn", "9d", 0.5454, 0, 0], ["C", "3b", 0, 0, 0.5], ["C", "9e", 0.4519, 0, 0.5], ["O", "9e", 0.5874, 0, 0.5], ["O", "9e", 0.8661, 0, 0.5], ["O", "18f", 0.0093, 0.2131, 0.1995]], "relaxed_in": "r²SCAN", "starting_structure": "a calculated one from the Alexandria database"}, "values": {"electron_frohlich_coupling": null, "electron_polaron_binding_meV": null, "electron_polaron_mass_m_e": null, "hole_frohlich_coupling": null, "hole_polaron_binding_meV": null, "hole_polaron_mass_m_e": null, "mean_longitudinal_polar_phonon_meV": null}, "ground_state": {"method": "r²SCAN", "program": "dft", "energy_above_hull_meV_per_atom": 55, "magnetic_order": "none"}, "notes_on_the_results": {"notes": ["A vibration at Γ is imaginary, at 34i cm⁻¹, so the crystal would distort. That vibration's kinetic energy is 41% Ba, 41% O and 14% Zn. The model can't be solved with that vibration. ε∞, which doesn't depend on the vibrations, is 3.06."]}, "run_times": {"this_property": ["r²SCAN DFPT Γ-point phonons, permittivity and Born charges with their ground state (20 atoms, 54 k-points, further k-points of its own for the field's response): 81 s on 16 vCPUs (Intel Xeon).", "r²SCAN single point with band energies, 2 runs (20 atoms, 54 k-points): 7 s (bands at 71 k-points) and 10 s (bands at 56 k-points) on 16 vCPUs (AMD EPYC).", "r²SCAN single point with band energies (20 atoms, 54 k-points, bands at 1 k-point): 14 s on 4 vCPUs (Intel Xeon).", "Together these used 27 vCPU-minutes."]}}